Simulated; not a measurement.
{"formula": "AgGe2As3", "space_group": "Cc", "property": "lattice thermal conductivity", "of": {"temperature_K": 600}, "method": {"name": "the phonons' Boltzmann equation with three-phonon, four-phonon and isotope scattering but none by electrons, and wave-like tunnelling between branches, on forces from r²SCAN", "program": "The DFT code, phono3py 4.13 and FourPhonon 1.3, with our own scripts for the force constants", "known_error": "In our test of r²SCAN near 300 K on 44 crystals that are bonded in three dimensions, it lay typically 13% above single crystals' measured values and 50% above polycrystals', and one in ten was off by a factor of 2. None of those was a metal or a magnet, or held hydrogen."}, "notes": ["The crystal is taken as perfectly ordered, and any mixing of its elements on one kind of site, as in a solid solution, would usually lower the conductivity, and greatly if their masses differ widely.", "The conductivity is a mean over directions, for the perfect lattice as it is at 0 K, whether or not that survives to this temperature.", "The force constants were fitted to the forces in 142 randomly displaced supercells, without the long-range forces of Born charges, which need a gap.", "In r²SCAN the crystal has no gap, or one of under 0.1 eV. Heat that electrons carry, which is most of a good metal's, is left out, and so is their scattering of phonons. In our test, InAs, InSb and black phosphorus, whose calculated gaps are under 0.1 eV, came within 13% of their measured conductivities. Cu, TiC and θ-TaN came within 15% of the lattice's part in published calculations that have that scattering, but W was 4 times as high. Al was about 2 to 3.5 times as high as published even without it. TiN, HfN, TaC and NbC, which were checked for their high values, were 4 to 9 times as high as published lattice parts.", "The strongest bonds set the cubic forces' share, which says little of a loosely held atom.", "The carriers' medians are weighted by the heat that each mode carries, and that of the free path needn't be the product of the other two. These medians follow whichever modes still carry the heat, so more scattering can raise them.", "Branches are counted from the lowest at each wavevector.", "The phonons' mesh has 810 wavevectors, and a listed mode's share of the heat is that of all its equivalent wavevectors together. The modes nearest Γ also stand for the longer waves that the mesh misses, so their shares, and those of the lowest frequencies, depend on the mesh. The four-phonon rates are sampled at random, so the lifetime and share of a mode that is scattered mostly that way can be far off.", "Tunnelling between branches is in the conductivity, and is left out of the shares of the heat and of the medians.", "This cell is nearly made up of copies of a smaller one, whose branches it folds together, so tunnelling's share isn't settled. In our test, on structures that a learned potential relaxed and with its forces, practically pure MgO, Si and AlN in cells of 16 to 64 atoms got 11 to 25% less conductivity than in their own cells, and up to 22% of it counted as tunnelling, against under 1%.", "An element's sites are numbered in the order in which the structure lists them.", "The heat capacity and the diffusivity too are the vibrations' alone.", "The supercells' electrons are smeared by 0.2 eV, which weakens any anomaly that comes from the Fermi surface.", "Wavevectors q are in the reciprocal axes of the conventional cell."], "structure": {"cell": {"a": 7.02, "b": 12.305, "c": 6.979, "beta": 107.91}, "sites": [["Ag", "4a", 0, 0.0816, 0], ["Ge", "4a", 0.0047, 0.2552, 0.5014], ["Ge", "4a", 0.4807, 0.0839, 0.4984], ["As", "4a", 0.1179, 0.422, 0.3728], ["As", "4a", 0.1223, 0.0931, 0.3806], ["As", "4a", 0.1274, 0.2554, 0.8802]], "relaxed_in": "r²SCAN", "starting_structure": "a calculated one from the Alexandria database"}, "values": {"conductivity_W_per_m_K": 1.9, "conductivity_by_axis_W_per_m_K": {"a": 2.1, "b": 1.7, "c": 1.9}, "isotopically_pure_conductivity_W_per_m_K": 1.9, "conductivity_in_100_nm_grains_W_per_m_K": 1.2, "conductivity_by_axis_within_one_100_nm_grain_W_per_m_K": {"a": 1.3, "b": 1.1, "c": 1.3}, "frequency_below_which_heat_is_carried_in_100_nm_grains_cm-1": {"50%": 40, "90%": 111}, "percent_of_heat_by_the_lowest_three_branches_in_100_nm_grains": 55, "lattice_thermal_diffusivity_mm2_per_s": 1.1, "isochoric_heat_capacity_MJ_per_m3_K": 1.71, "heat_carriers": {"median_free_path_nm": 49, "median_speed_km_per_s": 2.1, "median_lifetime_ps": 21, "percent_of_heat_capacity_that_carries_half_the_heat": 0.41}, "frequency_below_which_heat_is_carried_cm-1": {"50%": 29, "90%": 98}, "percent_of_heat_by_frequency_cm-1": {"0 to 20": 26, "20 to 40": 41, "40 to 60": 10, "60 to 80": 8, "80 to 100": 6, "100 to 120": 5, "over 120": 4}, "percent_of_heat_by_branch": {"1": 27, "2": 27, "3": 17, "4": 3, "5": 3, "6": 2, "7 to 36": 22}, "modes_that_carry_the_most_heat": [{"branch": 3, "at": "q = (0, 1/5, 0)", "equivalent_wavevectors": 2, "frequency_cm-1": 24, "speed_km_per_s": 4.3, "lifetime_ps": 49, "percent_of_heat": 3.5}, {"branch": 3, "at": "q = (1/9, 0, 0)", "equivalent_wavevectors": 2, "frequency_cm-1": 25, "speed_km_per_s": 4.4, "lifetime_ps": 43, "percent_of_heat": 3.2}, {"branch": 2, "at": "q = (1/9, 0, 0)", "equivalent_wavevectors": 2, "frequency_cm-1": 13, "speed_km_per_s": 2.3, "lifetime_ps": 160, "percent_of_heat": 3.2}, {"branch": 3, "at": "q = (1/9, 0, −1/9)", "equivalent_wavevectors": 2, "frequency_cm-1": 26, "speed_km_per_s": 3.8, "lifetime_ps": 45, "percent_of_heat": 2.5}, {"branch": 1, "at": "q = (1/9, 0, 0)", "equivalent_wavevectors": 2, "frequency_cm-1": 11, "speed_km_per_s": 2.2, "lifetime_ps": 140, "percent_of_heat": 2.5}, {"branch": 2, "at": "q = (1/9, 1/5, 0)", "equivalent_wavevectors": 4, "frequency_cm-1": 19, "speed_km_per_s": 2.4, "lifetime_ps": 65, "percent_of_heat": 2.4}, {"branch": 1, "at": "q = (0, 1/5, 1/9)", "equivalent_wavevectors": 4, "frequency_cm-1": 16, "speed_km_per_s": 2.3, "lifetime_ps": 62, "percent_of_heat": 2.2}, {"branch": 2, "at": "q = (0, 0, 1/9)", "equivalent_wavevectors": 2, "frequency_cm-1": 11, "speed_km_per_s": 2.1, "lifetime_ps": 130, "percent_of_heat": 2.1}], "heat_capacity_weighted_anharmonic_linewidth_percent_of_frequency": 3.8, "cubic_forces_at_classical_thermal_displacements_percent_of_harmonic": 26, "four_phonon_percent_of_heat_carrying_phonons_scattering": 21, "tunnelling_percent_of_conductivity": null}, "ground_state": {"method": "r²SCAN", "program": "dft", "energy_above_hull_meV_per_atom": 73, "magnetic_order": "none"}, "notes_on_the_results": {"notes": ["The conductivity would be 26% higher without four-phonon scattering, and 1% lower in the relaxation-time approximation.", "Our own correction for the longest sound waves, which phono3py's mesh samples poorly, gives 15% of the conductivity.", "The grains' walls are taken to scatter every phonon. The conductivity in grains includes 0.17 W/(m K) of tunnelling, which was calculated again with the walls' scattering added to the modes' widths. The values by axis within one grain include tunnelling.", "Tunnelling isn't calculated again for the mean values without four-phonon scattering and with one isotope of each element, but is held at 0.17 W/(m K).", "By the fitted force constants, the lowest optical mode at Γ is 37 cm⁻¹, moving the atoms mostly along b, with 50% of its kinetic energy on Ag, 38% on As (23% on As2) and 13% on Ge; and the lowest mode of the waves that double the cell, at q = (0, 0, 1/2), is 36 cm⁻¹, with 42% of its kinetic energy on As (15% on As2 and 14% on As3), 34% on Ag and 24% on Ge (12% on Ge1 and 12% on Ge2). Under 40 cm⁻¹ the fit can be off by tens of cm⁻¹, and can hide a weak instability. A mode can be low because its atoms are heavy, so these shares needn't show which atom is held most loosely.", "A separate calculation of its harmonic spectrum, by frozen waves, found no imaginary mode at its own wavevectors."]}, "run_times": {"this_property": ["Drawing of randomly displaced supercells: 2 s on 4 vCPUs (AMD EPYC).", "r²SCAN single point, 146 runs: from 11 s (36 atoms, 24 k-points) to 2.9 min (60 atoms, 16 k-points) on 16 vCPUs, summing to 1.9 h.", "phono3py and FourPhonon, phonon Boltzmann transport with three-phonon scattering and randomly sampled four-phonon processes, after a fit of force constants to given forces (12 atoms, 810 three-phonon q-points): 8.9 min on 16 vCPUs (AMD EPYC).", "Together these used 32 vCPU-hours."]}}